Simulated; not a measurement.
{"formula": "HoPt2", "space_group": "Fd-3m", "property": "relaxed structure and ground state", "method": {"name": "PBEsol", "program": "our DFT code", "in_general": "The crystal is relaxed with density functional theory in our DFT code, a plane-wave PAW code, using PBEsol, a GGA functional, with spin. DFT starts from a learned potential's guess (PET-MAD or PET-OMat) where that lies near the starting structure, and from the starting structure too where the guess goes far. A few collinear magnetic orders are tried wherever a moment survives, and the relaxation keeps the starting symmetry unless such an order lowers it. All this is at 0 K, for perfectly ordered crystals, without zero-point energy, spin–orbit coupling, a Hubbard U or long-range dispersion forces.", "caveats": ["Holding 4f in the core can leave false steps in formation energy against La and Lu, which keep it in the valence. We haven't measured them in PBEsol. A frozen 4f shell overstates the lanthanides' contraction. In our r²SCAN tests against measured cells, insulators' volumes were typically 2% too large with Pr or Nd and 1 to 2% too small with Dy to Tm, against 0.5% too large with Y, La or Lu.", "Our PAW files hold the 4f electrons of Ho in the core, as those of a trivalent ion, so its 4f moments and levels are left out unless a method treats that shell by name."]}, "notes": ["Ho is calculated as trivalent, with its 4f electrons held in the core, so their moment and levels are left out. Its PAW file is pslibrary's, regenerated by Quantum ESPRESSO 7.5's atomic code with an added f projector that was set by agreement with VASP.", "Holding 4f in the core can leave false steps in formation energy against La and Lu, which keep it in the valence. We haven't measured them in PBEsol. A frozen 4f shell overstates the lanthanides' contraction. In our r²SCAN tests against measured cells, insulators' volumes were typically 2% too large with Pr or Nd and 1 to 2% too small with Dy to Tm, against 0.5% too large with Y, La or Lu."], "structure": {"origin_choice": 2, "cell": {"a": 7.567}, "sites": [["Ho", "8a", 0.125, 0.125, 0.125], ["Pt", "16d", 0.5, 0.5, 0.5]], "relaxed_in": "PBEsol", "starting_structure": "a measured one from the Crystallography Open Database", "before_relaxation": {"space_group": "Fd-3m", "origin_choice": 2, "cell": {"a": 7.586}, "sites": [["Ho", "8a", 0.125, 0.125, 0.125], ["Pt", "16d", 0.5, 0.5, 0.5]]}}, "values": {"volume_Å3_per_atom": 18.05, "density_g_per_cm3": 17.02, "formation_energy_eV_per_atom": -1.121, "band_gap_eV": 0.0, "magnetic_order_without_4f_moments": "none"}, "measured": ["Measured at an unlisted temperature: a = 7.586 Å (Transactions of the Metallurgical Society of AIME 236, 1509, 1966; COD 1537883). The relaxed volume is 0.8% smaller."], "notes_on_the_results": {"notes": ["Relaxed HoPt₂: space group Fd-3m, 6 atoms in the primitive cell, 18.05 Å³ per atom, 17.02 g/cm³", "Neighbours: Ho has 12 Pt at 3.14 Å and 4 Ho at 3.28 Å. Pt has 6 Pt at 2.68 Å and 6 Ho at 3.14 Å [icosahedron].", "Formation energy: −1.121 eV per atom, from hcp Ho (space group P6_3/mmc) and fcc Pt (space group Fm-3m).", "Magnetism: no moments. No lower state came from starting with parallel spins. Ho's 4f moment is left out, since its 4f electrons are held in the core.", "Band gap (PBEsol): none, so it is a metal. The density of states at the Fermi level, averaged over about 0.1 eV, is 0.53 per eV per atom."]}, "run_times": {"this_calculation": ["The learned potential PET-OMat, first guess at the structure, which DFT may not use (6 atoms): 7 s on 4 vCPUs (AMD EPYC).", "Our DFT code, PBEsol single point, 5 runs (6 atoms): from 3 s (7×7×7 k-mesh, light settings) to 8 s (7×7×7 k-mesh, spin-polarised, light settings) on 4 vCPUs (Intel Xeon), summing to 26 s.", "Our DFT code, PBEsol relaxation (6 atoms, 7×7×7 k-mesh, 5 steps): 13 s on 4 vCPUs (Intel Xeon).", "Our DFT code, PBEsol single point with band energies (6 atoms, 432 k-points, bands at 72 k-points): 5 s on 4 vCPUs (Intel Xeon).", "Together these used 3.4 vCPU-minutes."]}}